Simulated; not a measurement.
{"formula": "NbSbO4", "space_group": "P-1", "property": "elastic stiffness", "method": {"name": "r²SCAN, from the stresses under strains of about 1% with the atoms relaxed, at 0 K", "program": "dft", "known_error": "In our tests of r²SCAN on semiconductors and insulators without moments, the bulk modulus was typically 6% from the measured one (167 crystals), and the shear modulus 4%, mostly too high (57)."}, "notes": ["The constants are the independent ones, in Voigt's notation, with x along a and y in the plane of a and b.", "The first three moduli are a polycrystal's, as Hill's means of Reuss's and Voigt's bounds, and they give the sound speeds and the Debye temperature. The hydrostatic bulk modulus is a single crystal's, in the limit of zero pressure. The minimum conductivity is Cahill's estimate of what vibrations alone would carry in the same solid fully disordered, at high temperature, and isn't the crystal's.", "An elastically stable crystal can still have unstable vibrations.", "The values leave out spin–orbit coupling.", "The remaining notes are on the crystal's structure and ground state.", "The gap in r²SCAN is typically 20 to 30% too narrow, by our tests."], "values": {"bulk_modulus_GPa": 64.2, "shear_modulus_GPa": 38.7, "young_modulus_GPa": 96.6, "poisson_ratio": 0.25, "elastically_stable": true, "elastic_constants_GPa": {"C11": 158, "C12": 25.4, "C13": 53.9, "C22": 147, "C23": 32.5, "C33": 77.8, "C44": 28.7, "C55": 46.6, "C66": 53.9, "C14": 0.7, "C15": 9.9, "C16": 24.8, "C24": -16.0, "C25": -1.4, "C26": 0.7, "C34": -1.3, "C35": -1.6, "C36": -4.6, "C45": -2.1, "C46": -0.3, "C56": -11.1}, "density_g_per_cm3": 5.53, "hydrostatic_bulk_modulus_GPa": 61.0, "bulk_modulus_bounds_GPa": [61.0, 67.3], "shear_modulus_bounds_GPa": [33.5, 43.9], "universal_anisotropy_index": 1.7, "bulk_over_shear_modulus": 1.66, "young_moduli_along_x_y_z_GPa": [99.5, 124, 50.9], "linear_compressibilities_along_x_y_z_per_TPa": [2.49, 4.68, 9.2], "longitudinal_sound_speed_km_per_s": 4.57, "transverse_sound_speed_km_per_s": 2.64, "mean_sound_speed_km_per_s": 2.93, "debye_temperature_K": 363, "minimum_lattice_thermal_conductivity_W_per_m_K": 0.95}, "measured": ["Measured on SbNbO4 (stibiocolumbite, Pna21): density 5.68 g/cm³.", "Measured on SbNbO4 (stibiocolumbite, Pna21): density 5.68 g/cm³ (calculated from unit cell, X-ray).", "Measured on SbNbO4 (stibiocolumbite, Pna21): density 5.728 g/cm³ (calculated from X-ray cell)."], "structure": {"cell": {"a": 5.472, "b": 7.614, "c": 8.249, "alpha": 102.81, "beta": 90.43, "gamma": 93.5}, "sites": [["Nb", "2i", 0.2205, 0.3424, 0.1753], ["Nb", "2i", 0.2418, 0.327, 0.6759], ["Sb", "2i", 0.2415, 0.8866, 0.1545], ["Sb", "2i", 0.2761, 0.8449, 0.6507], ["O", "2i", 0.0024, 0.9043, 0.8165], ["O", "2i", 0.0516, 0.8338, 0.3464], ["O", "2i", 0.081, 0.5526, 0.7459], ["O", "2i", 0.185, 0.3136, 0.9535], ["O", "2i", 0.2689, 0.3267, 0.4593], ["O", "2i", 0.4391, 0.545, 0.2317], ["O", "2i", 0.4355, 0.099, 0.6802], ["O", "2i", 0.4622, 0.1485, 0.1704]], "relaxed_in": "r²SCAN", "starting_structure": "a guess, made by putting other elements into another crystal's structure, and relaxing or resizing it with learned potentials"}, "ground_state": {"method": "r²SCAN", "program": "dft", "energy_above_hull_meV_per_atom": 42, "magnetic_order": "none"}, "notes_on_the_results": {"notes": ["The remaining notes are on the crystal's structure and ground state.", "The crystal lies 42 meV per atom above another structure of this formula, a measured one (COD 1530606) in space group Pna2_1."]}, "run_times": {"this_property": ["r²SCAN relaxation in a fixed cell for the elastic constants, 13 runs (24 atoms, 60 k-points): from 24 s (4 steps) to 83 s (8 steps) on 16 vCPUs (Intel Xeon), summing to 12 min."]}}